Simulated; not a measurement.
{"formula": "(VO)2F4·3H2O", "space_group": "C2/c", "property": "effective masses", "method": {"name": "r²SCAN+U+rVV10 without spin–orbit coupling or phonons, as the bare bands' conductivity masses, averaged over each edge's carriers at 300 K", "program": "The DFT code and BoltzTraP2 26.3.1"}, "notes": ["The layers lie in the bc plane.", "A carrier's mass is the harmonic mean over directions.", "The distance to the next band is the least at one k-point, among the states within 0.1 eV of the edge.", "The moments are held in their order, which a real crystal may have lost at 300 K. Another order, even of nearly the same energy, can halve or double a heavy mass.", "Values are capped at 50 mₑ. A heavier mass is only rough, and the interpolation's noise can make it far too light.", "These masses can depend strongly on the U, and with the same U two codes differed by a quarter in one of our tests. Real carriers in such a crystal may hop as small polarons, which are left out.", "Coordinates of k are in the reciprocal axes of the conventional cell.", "The remaining notes are on the crystal's structure and ground state.", "r²SCAN+U+rVV10 can choose the wrong magnetic order, or give one to a crystal that really has none.", "A U can give moments to a compound with one d electron that really has none, as it does the metal SrVO₃, and VO₂, whose ions really pair."], "caution": "Some of these results are doubtful; see the notes after them.", "structure": {"cell": {"a": 14.178, "b": 4.8, "c": 9.439, "beta": 103.13}, "sites": [["V", "8f", 0.1822, 0.1976, 0.1195], ["O", "4e", 0, 0.795, 0.25], ["O", "8f", 0.0956, 0.3474, 0.1704], ["O", "8f", 0.1031, 0.0642, 0.4743], ["H", "8f", 0.0433, 0.3326, 0.7141], ["H", "8f", 0.0633, -0.0187, 0.383], ["H", "8f", 0.1332, 0.2382, 0.4536], ["F", "8f", 0.1983, 0.4562, 0.9672], ["F", "8f", 0.2085, 0.1252, 0.7446]], "relaxed_in": "r²SCAN+U+rVV10 (U = 1 eV on V)", "starting_structure": "a measured one from the Crystallography Open Database"}, "values": {"electron_mass_mₑ": "over 50", "electron_masses_by_direction_mₑ": {"normal to the bc plane": 38, "along b": "over 50", "along c": "over 50"}, "electron_mass_within_layers_mₑ": "over 50", "electron_density_of_states_mass_mₑ": 23, "effective_density_of_conduction_states_at_300_K_per_cm3": 2.8e+21, "conduction_bottom_at": "zone-boundary point k = (0.5, 0.5, 0)", "distance_to_the_next_conduction_band_of_its_spin_eV": 0.03, "hole_mass_mₑ": "over 50", "hole_masses_by_direction_mₑ": {"along a": "over 50", "along b": "over 50", "normal to the ab plane": "over 50"}, "hole_mass_within_layers_mₑ": "over 50", "hole_density_of_states_mass_mₑ": 33, "effective_density_of_valence_states_at_300_K_per_cm3": 4.7e+21, "valence_top_at": "zone-boundary point k = (1, 0, 0)", "distance_to_the_next_valence_band_of_its_spin_eV": 0.02}, "ground_state": {"method": "r²SCAN+U+rVV10", "program": "dft", "energy_above_hull_meV_per_atom": 0, "magnetic_order": "antiferromagnetic"}, "notes_on_the_results": {"notes": ["Electrons, whose edge lies at the zone-boundary point k = (0.5, 0.5, 0): 37.8 mₑ normal to the bc plane, 69 along b and 140 along c, with a harmonic mean of 62. Within the layers the mass runs from 69 mₑ along b to 140 along c, with a harmonic mean of 93. Their density-of-states mass, with all bands and valleys, is 22.9 mₑ. At the edge's own wavevector, the next band of its spin lies 0.15 eV higher. Among the states within 0.1 eV of the edge, that vertical distance falls to about 0.03 eV.", "Holes, whose edge lies at the zone-boundary point k = (1, 0, 0): 170 mₑ along a, 300 along b and 950 normal to the ab plane, with a harmonic mean of 290. Within the layers the mass runs from 300 mₑ along b to 800 along c, with a harmonic mean of 430. Their density-of-states mass, with all bands and valleys, is 32.8 mₑ. At the edge's own wavevector, the next band of its spin lies 0.04 eV lower. Among the states within 0.1 eV of the edge, that vertical distance falls to about 0.02 eV.", "The remaining notes are on the crystal's structure and ground state.", "Its volume ends 6% smaller than in the measured structure from which it began. The calculation leaves out thermal and zero-point expansion."], "on_the_method": {"known_error": "We have no test on magnets or on bands as narrow as its electrons' and holes', whose masses depend strongly on the functional and the U, and whose real carriers often hop as small polarons."}}, "run_times": {"this_property": ["r²SCAN+U+rVV10 single point with band energies, 5 runs (34 atoms, 120 k-points, spin-polarised): from 24 s (bands at 1 k-point) to 74 s (bands at 320 k-points) on 16 vCPUs (AMD EPYC), summing to 4.1 min.", "BoltzTraP2, band interpolation and Boltzmann transport (34 atoms, 12 bands, 101 irreducible k-points): 5 s on 4 vCPUs (Intel Xeon).", "Together these used 66 vCPU-minutes."]}}